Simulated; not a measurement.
{"formula": "Ca8Pd5Au", "space_group": "I-4", "property": "orbital make-up of the electronic states", "method": {"name": "r²SCAN, with Löwdin's projections of the states", "program": "our DFT code", "known_error": "In our tests on 61 crystals, our DFT code and VASP agreed within 0.05 eV on a centre and 1 point on a share nine times in ten, but another choice of orbitals often changes a share by 10 to 60% of itself, and typically moves a centre by 0.1 eV, or by 0.3 for an early metal's d and 0.7 for a metal's p."}, "notes": ["Our DFT code projects the states on free atoms' orbitals, made orthogonal by Löwdin's method, and our own script averages over energy, so counts and shares are approximate.", "A shell's centre is the mean energy of the middle 80% of its filled states, over all its element's atoms, and its marks are the means around their 10% and 90% points. Its count includes its share of the bonds, so a formally empty shell has one too.", "Energies are from the Fermi level, and states are counted down to −12 eV. A shell may have gaps between its marks, so its centre is a mean and needn't be a level. Weight in a distant band can pull a mark far out, and the centre too.", "Densities of states are of both spins, and are converged to about 5%, except beside narrow peaks and in dips. Those at the Fermi level are averaged over about 0.1 eV, so beside a steep edge they take in its tail.", "The empty d shell of Ca is projected on for the shares, and not for the counts.", "The d shell of Ca is wide enough to take in part of the neighbours' states, so its weight at the Fermi level can be too high.", "These states are calculated without spin–orbit coupling, which would split Au 5d."], "caution": "Some of these results are doubtful; see the notes after them.", "structure": {"cell": {"a": 8.892, "c": 8.841}, "sites": [["Ca", "8g", 0.0659, 0.3153, 0.9395], ["Ca", "8g", 0.0692, 0.1782, 0.3097], ["Pd", "2a", 0, 0, 0], ["Pd", "8g", 0.1277, 0.2488, 0.6245], ["Au", "2c", 0, 0.5, 0.25]], "relaxed_in": "r²SCAN", "starting_structure": "a calculated one from the Alexandria database"}, "values": {"filled_shells": {"Pd 4d": {"electrons_per_atom": 9.7, "centre_eV": -2.86, "lower_mark_eV": -3.2, "upper_mark_eV": -2.4}, "Au 5d": {"electrons_per_atom": 9.9, "centre_eV": -4.94, "lower_mark_eV": -5.0, "upper_mark_eV": -4.9}}, "states_at_the_fermi_level_per_eV_per_atom": 0.42, "mean_states_per_eV_per_atom_in_ranges_from_the_fermi_level": {"−1.5 to 0 eV": 0.27, "−0.3 to 0 eV": 0.34, "0 to 0.3 eV": 0.55, "0 to 1.5 eV": 0.61}, "shares_at_the_fermi_level_percent": {"Ca 3d": 46, "Pd 4d": 5, "the rest": 48}, "states_at_the_fermi_level_per_eV_per_atom_of_its_element": {"Ca 3d": 0.34, "Pd 4d": 0.057, "Au 5d": 0.024}}, "ground_state": {"method": "r²SCAN", "program": "our DFT code", "energy_above_hull_meV_per_atom": 66, "magnetic_order": "none"}, "notes_on_the_results": {"notes": ["Within 1.5 eV of the Fermi level the density of states, per eV and atom and averaged over about 0.1 eV, is highest (0.85) at +1.25 eV. Within 1.5 eV of the Fermi level it is lowest (0.017) at −1.20 eV.", "The rest of the states lies in shells that aren't named, such as most elements' outer s, or in no orbital, as between the atoms. At the Fermi level it is so large that the named shells are a poor description. Most metals' empty p shells aren't projected on, so their neighbours' counts and shares take in part of that weight."]}, "run_times": {"this_property": ["Our DFT code, r²SCAN single point with density of states, 2 runs (14 atoms, 6×6×6 k-mesh, 11×11×11 k-mesh for the density of states): 82 s to 2.2 min each on 16 vCPUs.", "Of these, the runs added for the analysis of the shells (methods run: r²SCAN) used 22 vCPU-minutes.", "Of these, the runs added for the analysis of the Fermi level (methods run: r²SCAN) used 35 vCPU-minutes.", "A calculation may also rest on runs that weren't added for it."]}}